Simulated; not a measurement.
{"formula": "Mg2ZrO4", "space_group": "C2/m", "property": "Bader charges", "method": {"name": "r²SCAN, with Bader's analysis of the density", "program": "our DFT code", "known_error": "In our tests on over 100 crystals, our DFT code's and VASP's mean charges of an element differed by 0.01 e in the median, and by about 0.3 e at most, in perchlorates, where our DFT code's match a calculation with all the electrons."}, "notes": ["Sites are numbered by element in the order of the structure's list, and are given only where an element's atoms differ by 0.05 e or more.", "A Bader charge is not an oxidation state: in a salt it's usually smaller, and in an alloy it also counts how the atoms share the space.", "Our own script averages the atoms' charges, and gives any maximum of the density on a bond between two like atoms of a non-metal or metalloid to those atoms.", "The remaining notes are on the crystal's structure and ground state.", "The gap in r²SCAN is typically 20 to 30% too narrow, by our tests."], "values": {"mean_charges_e": {"Mg": 1.75, "Zr": 2.68, "O": -1.54}, "charges_of_unlike_sites_e": {"O1": -1.59, "O2": -1.5}, "mean_basin_volumes_Å3": {"Mg": 4.9, "Zr": 10.4, "O": 17.5}}, "structure": {"cell": {"a": 10.951, "b": 3.334, "c": 5.15, "beta": 106.15}, "sites": [["Mg", "4i", 0.3546, 0, 0.4812], ["Zr", "2a", 0, 0, 0], ["O", "4i", 0.1634, 0, 0.3231], ["O", "4i", 0.4485, 0, 0.2081]], "relaxed_in": "r²SCAN", "starting_structure": "a calculated one from the Alexandria database"}, "ground_state": {"method": "r²SCAN", "program": "our DFT code", "energy_above_hull_meV_per_atom": 97, "magnetic_order": "none"}, "run_times": {"this_property": ["Our DFT code, r²SCAN single point with Bader charges (7 atoms, 432 k-points): 11 s on 4 vCPUs (AMD EPYC)."]}}